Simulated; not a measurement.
{"formula": "CaMn4S8", "space_group": "R-3m", "property": "Bader charges", "method": {"name": "r²SCAN, with Bader's analysis of the density", "program": "our DFT code", "known_error": "In our tests on over 100 crystals, our DFT code's and VASP's mean charges of an element differed by 0.01 e in the median, and by about 0.3 e at most, in perchlorates, where our DFT code's match a calculation with all the electrons."}, "notes": ["Sites are numbered by element in the order of the structure's list, and are given only where an element's atoms differ by 0.05 e or more.", "A Bader charge is not an oxidation state: in a salt it's usually smaller, and in an alloy it also counts how the atoms share the space.", "Our own script averages the atoms' charges, and gives any maximum of the density on a bond between two like atoms of a non-metal or metalloid to those atoms.", "Electrons between the atoms, as in an electride, count as an atom's unless the density has a maximum there.", "The remaining notes are on the crystal's structure and ground state.", "Without a U, r²SCAN can turn an insulating sulfide or selenide with moments into a metal, as r²SCAN did GaV₄S₈ in our tests, though most such metals had no gap in HSE06 either.", "r²SCAN can give a metal moments that are too large, or that the real one lacks, and can choose the wrong order."], "caution": "The crystal's structure or ground state is in some doubt; see the notes after the results.", "values": {"mean_charges_e": {"Ca": 1.55, "Mn": 1.34, "S": -0.87}, "charges_of_unlike_sites_e": {"S1": -0.73, "S2": -0.91}, "mean_basin_volumes_Å3": {"Ca": 14.1, "Mn": 9.4, "S": 27.7}}, "structure": {"cell": {"a": 6.926, "c": 20.029}, "sites": [["Ca", "3a", 0, 0, 0], ["Mn", "3b", 0, 0, 0.5], ["Mn", "9d", 0.5, 0, 0.5], ["S", "6c", 0, 0, 0.231], ["S", "18h", 0.1611, 0.8389, 0.1009]], "relaxed_in": "r²SCAN", "starting_structure": "a calculated one from the Materials Project"}, "ground_state": {"method": "r²SCAN", "program": "our DFT code", "energy_above_hull_meV_per_atom": 43, "magnetic_order": "ferrimagnetic", "kind_of_order_is_decided_in_this_method": false}, "notes_on_the_results": {"notes": ["The remaining notes are on the crystal's structure and ground state.", "Learned potentials relaxed some other structures of this formula and put them higher, and DFT didn't calculate them, so one may still be lower.", "The magnetic order is undecided, since the lowest states are too close to rank with confidence.", "The Mn ions lie on a symmetry axis and, by a rough count from the net moment, may have their d level partly filled, and no run started from a Jahn–Teller distortion that alternates from ion to ion. So r²SCAN could have missed a gap that needs such a distortion, or an order of the orbitals or charges."]}, "run_times": {"this_property": ["Our DFT code, r²SCAN single point with Bader charges (13 atoms, 400 k-points, spin-polarised): 29 s on 16 vCPUs (AMD EPYC)."]}}